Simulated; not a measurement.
{"property": "core-level binding energies and their shifts (XPS)", "surface": "bare AlN(10-10)", "species": "SF6 (sulfur hexafluoride), after a reaction on the surface. It is split into F3S (bonded to the surface's N) and 3 × F (bonded to the surface's Al). Within the adsorbate 3 S–F bonds opened. Within the slab 1 Al–N bond opened and 1 Al–N bond formed.", "structure_from": "r²SCAN+rVV10 in our DFT code relaxed it, after a search with a learned potential. That search was for the whole adsorbate and met this product on the way, so other products may lie lower, and the barrier to it wasn't calculated. In that functional it lies at -5.55 eV from the clean slab and the free adsorbate.", "series": ["Core levels of the products of the adsorption of fluorinating gases on bare AlN(10-10), changing the gas", "Core levels of the products of the adsorption of the compounds MF6 on bare AlN(10-10), changing the central atom M", "Core levels of the products of the adsorption of SF6 on the bare nonpolar faces of hexagonal semiconductors, changing the compound"], "slab": "The slab was cut from the bulk crystal, with 4 bilayers and a bare, relaxed back. The lowest 2 are held. Here its cell has 48 Al, 48 N, S and 6 F in all, on 0.93 nm², which makes 1.08 of the added species per nm².", "definition": "A binding energy is the energy that takes one electron out of that atom's core shell, with the other electrons relaxed and the nuclei held, as in the main line of an X-ray photoelectron spectrum (XPS). It counts from the clean face's vacuum level, with the substrate's own lines held where they are on the clean face, as spectra are aligned in practice. A measured spectrum counts from the sample's Fermi level, and so lies several eV lower, so it's the distances between the lines here, the substrate's included, that compare with one. A shift is this line less the other, so that a positive one is a higher binding energy. Its initial-state part is the change in the depth of the shell's Kohn–Sham level without a hole, and its final-state part is the rest, which is negative where the hole is better screened. Satellites, multiplets and vibrations are left out.", "method": "Plane-wave PAW DFT in VASP 6.6.1, in r²SCAN, HSE06 and PBEsol, all on that one structure, with a cutoff of 450 eV, real-space projectors, Gaussian smearing of 0.05 eV, the Γ point, and the Coulomb kernel cut off across the vacuum. The PAW files are Al_GW, N_GW, S_GW and F. Each energy is the difference of two self-consistent total energies, with and without the hole (ΔSCF). The hole is spherical and has no spin, and the rest of the core is frozen. The runs have no spin. The electron leaves the slab. Our own classical correction turns the thin slab, with a hole in every cell, into a thick solid with one hole. It treats the hole as a charge in a layered dielectric (after Komsa and Pasquarello, Phys. Rev. Lett. 110, 095505, 2013), whose permittivity is the slab's own answer to a field in r²SCAN. With a hole the bands' fillings are held, with few or no empty bands, so VASP's warnings of too few bands and of their order are expected. The energy is minimised until a step gains under 3 meV, or for at most 16 steps (twice, if those still gain over 30), in PBEsol from the ground state's orbitals, and then in each other functional from the last one's. That aims at the state which grows out of the ground state, though where the hole pulls an empty level down, electrons can drift into it. Charges are Bader's, from critic2, and count the hole's own. They're only a rough guide to a shift, since a hole makes its atom's basin swell, and the border between two atoms of one element moves easily. So a species' gain of Bader electrons overstates what the hole draws from the slab, most of all where its atom is bonded to the surface. A bond here is a distance within about 0.4 Å of the sum of two covalent radii.", "scale": "The calculation gives only differences, so each functional is made to match one measured line of each element, which no shift depends on: S 2p3/2 at 170.2 eV in H2S gas (as given by Jolly, 1980); F 1s at 694.31 eV in HF gas (as given by Beach, 1985); Al 2p3/2 at 72.7 eV from the Fermi level in aluminium (as given by Preobrajenski et al., 2021), with HSE06 made to match r²SCAN on AlCl3 gas instead; N 1s at 405.52 eV in NH3 gas (as given by Jana and Herbert, 2023). ", "known_errors": "Our lab check was on OH, water and small molecules on oxides, half of them on TiO₂. r²SCAN missed 14 measured shifts between two lines of one element in one sample by 0.30 eV on average, or 11% of their mean size (HSE06 by 0.31 eV and PBEsol by 0.29 eV), and by 1.1 at most, and had the right sign in 14 of the 14 of 0.2 eV or more. It missed 4 distances between lines of unlike elements by 0.34 eV on average, or 0.16% (HSE06 by 0.26 eV and PBEsol by 0.53 eV), and by 0.5 at most. That met our own marks. It had no case like this one, with such a species on this sort of substrate, so these values' errors may be larger. The scale of Al is set in a metallic crystal, and carries over to other materials less well. On such scales r²SCAN's binding energies of gases were off from measurements by -0.1 to +0.1 eV for Sn, -1.2 to -0.3 eV for Ti, -1.1 to -0.3 eV for Cr, +0.3 to +0.4 eV for Fe and +0.2 to +0.9 eV for Co (at most 0.3%), and no other element was tested. A distance between such a line and another element's has that error too, and shifts between like compounds should be surer. On the molecules by which we chose the PAW files, r²SCAN's shifts differed on average from those of all-electron PySCF, whose whole core relaxes, by 0.29 eV for S (6%; 6 molecules; 0.05 eV in the final-state part alone), 0.03 eV for F (3%; 8 molecules; 0.01 eV in the final-state part alone), 0.15 eV for Al (6%; 6 molecules; 0.09 eV in the final-state part alone) and 0.04 eV for N (1%; 8 molecules; 0.02 eV in the final-state part alone). In tests on a few insulators and semiconductors, a line moved by 0.03 eV on average and 0.16 at most with the holes twice as far apart, at the same coverage (21 holes, in PBEsol); by 0.03 eV on average and 0.10 at most with a thicker slab (9 holes, in PBEsol); by 0.01 eV on average and 0.08 at most with a finer k-mesh (15 holes, in PBEsol); by 0.03 eV on average and 0.13 at most with a cutoff of 600 eV and exact projectors (9 holes, in r²SCAN). Between our thin slabs of one compound, the distance of the substrate's own lines from each other varies by up to about 0.4 eV (0.7 in SrTiO₃). No shift of a surface species from a free molecule was checked against measurements, and such a one also has the error of the face's vacuum level. The lines are for this coverage, and include the field of the species in the other cells. In three PBEsol tests outside metals, a quarter of the coverage moved a line by 0.14 to 0.37 eV, or 14 to 27% of the species' change to the vacuum level. A line also depends on its structure: bonds 0.02 Å shorter moved one molecule's Hf 4f by 0.22 eV.", "substrate": {"about": "Its own lines are of a hole on one atom near the clean slab's middle, which is only 4 Å under its outermost atoms, moved by their initial-state shifts to the mean of that element's atoms there.", "binding_energy_eV": {"Al 2p3/2": {"r²SCAN": 77.53, "HSE06": 77.4, "PBEsol": 77.48}, "N 1s": {"r²SCAN": 401.11, "HSE06": 401.12, "PBEsol": 401.35}}, "electronic_permittivity_in_the_slab's_middle_in_r²SCAN": 4.3, "change_of_the_vacuum_level_from_the_clean_face's_in_r²SCAN_eV": 0.47}, "lines": [{"line": "S 2p3/2", "atom": "S1", "which_is": "S in F3S, bonded to 3 F, and to N of the surface", "atoms_like_it_with_itself": 1, "bond_lengths_ang": {"F": [1.51, 1.51, 1.52], "surface N": [1.44]}, "height_over_the_clean_face's_outermost_heavy_atom_ang": 1.7, "doubt": "Its energy was slow to settle, probably as electrons drifted into a level that the hole pulls down. So every functional's value may include some or all of that transfer, and a measured line may be split, or lie higher. The functionals differ by over 1 eV, which is far more than usual.", "binding_energy_eV": {"r²SCAN": 176.67, "HSE06": 177.15, "PBEsol": 176.07}, "shifts": [{"from": "free SF6's S bonded to 6 F", "eV": {"r²SCAN": -3.42, "HSE06": -3.24, "PBEsol": -3.5}, "initial-state_part_in_r²SCAN_eV": -0.98, "final-state_part_in_r²SCAN_eV": -2.44}], "in_r²SCAN": {"bader_charge_without_and_with_the_hole_e": [3.69, 2.62], "species'_gain_of_bader_electrons_with_the_hole": 1.21, "correction_for_the_hole's_images_already_included_eV": 3.41}}, {"line": "F 1s", "atom": "F2", "which_is": "F, bonded to Al of the surface", "atoms_like_it_with_itself": 1, "bond_lengths_ang": {"surface Al": [1.68]}, "height_over_the_clean_face's_outermost_heavy_atom_ang": 1.7, "binding_energy_eV": {"r²SCAN": 688.7, "HSE06": 688.55, "PBEsol": 688.76}, "shifts": [{"from": "free SF6's F bonded to S", "eV": {"r²SCAN": -6.18, "HSE06": -6.34, "PBEsol": -6.04}, "initial-state_part_in_r²SCAN_eV": -4.64, "final-state_part_in_r²SCAN_eV": -1.54}], "in_r²SCAN": {"bader_charge_without_and_with_the_hole_e": [-0.87, -0.01], "species'_gain_of_bader_electrons_with_the_hole": 0.13, "correction_for_the_hole's_images_already_included_eV": 3.55}}, {"line": "F 1s", "atom": "F3", "which_is": "F, bonded to Al of the surface", "atoms_like_it_with_itself": 2, "bond_lengths_ang": {"surface Al": [1.69]}, "height_over_the_clean_face's_outermost_heavy_atom_ang": 1.6, "binding_energy_eV": {"r²SCAN": 689.78, "HSE06": 689.64, "PBEsol": 689.77}, "shifts": [{"from": "free SF6's F bonded to S", "eV": {"r²SCAN": -5.1, "HSE06": -5.25, "PBEsol": -5.03}, "initial-state_part_in_r²SCAN_eV": -3.5, "final-state_part_in_r²SCAN_eV": -1.6}], "in_r²SCAN": {"bader_charge_without_and_with_the_hole_e": [-0.87, -0.03], "species'_gain_of_bader_electrons_with_the_hole": 0.15, "range_of_the_like_atoms'_initial-state_shifts_from_this_one_eV": [0.0, 0.08], "correction_for_the_hole's_images_already_included_eV": 3.53}}, {"line": "F 1s", "atom": "F4", "which_is": "F in F3S, bonded to S", "atoms_like_it_with_itself": 3, "bond_lengths_ang": {"S": [1.52]}, "height_over_the_clean_face's_outermost_heavy_atom_ang": 2.3, "rerun": "So r²SCAN and HSE06 were run again from r²SCAN's own ground state, which stops sooner, with less of that transfer, and those are the values here. Where a transfer is real, the first value may be the better one. PBEsol's correction for the images takes the new dipole too. At first r²SCAN gave 694.02 eV.", "doubt": "Its energy was slow to settle, probably as electrons drifted into a level that the hole pulls down. So every functional's value may include some or all of that transfer, and a measured line may be split, or lie higher. ", "binding_energy_eV": {"r²SCAN": 694.28, "HSE06": 694.34, "PBEsol": 694.03}, "shifts": [{"from": "free SF6's F bonded to S", "eV": {"r²SCAN": -0.6, "HSE06": -0.55, "PBEsol": -0.76}, "initial-state_part_in_r²SCAN_eV": 1.77, "final-state_part_in_r²SCAN_eV": -2.37}], "in_r²SCAN": {"bader_charge_without_and_with_the_hole_e": [-0.67, 0.01], "species'_gain_of_bader_electrons_with_the_hole": 0.54, "range_of_the_like_atoms'_initial-state_shifts_from_this_one_eV": [-0.05, 0.25], "correction_for_the_hole's_images_already_included_eV": 3.53}}, {"line": "Al 2p3/2", "atom": "Al5", "which_is": "surface Al bonded to 3 N, and to F of the species", "atoms_like_it_with_itself": 1, "bond_lengths_ang": {"N": [1.84, 1.91, 1.92], "species F": [1.68]}, "height_over_the_clean_face's_outermost_heavy_atom_ang": 0.1, "binding_energy_eV": {"r²SCAN": 77.52, "HSE06": 77.41, "PBEsol": 77.46}, "shifts": [{"from": "the substrate's own line", "eV": {"r²SCAN": -0.02, "HSE06": 0.01, "PBEsol": -0.02}, "initial-state_part_in_r²SCAN_eV": -0.45, "final-state_part_in_r²SCAN_eV": 0.43}], "in_r²SCAN": {"bader_charge_without_and_with_the_hole_e": [2.44, 2.79], "correction_for_the_hole's_images_already_included_eV": 3.3}}, {"line": "Al 2p3/2", "atom": "Al6", "which_is": "surface Al bonded to 3 N, and to F of the species", "atoms_like_it_with_itself": 2, "bond_lengths_ang": {"N": [1.88, 1.88, 1.92], "species F": [1.68]}, "height_over_the_clean_face's_outermost_heavy_atom_ang": 0.1, "binding_energy_eV": {"r²SCAN": 78.38, "HSE06": 78.29, "PBEsol": 78.27}, "shifts": [{"from": "the substrate's own line", "eV": {"r²SCAN": 0.85, "HSE06": 0.88, "PBEsol": 0.79}, "initial-state_part_in_r²SCAN_eV": 0.4, "final-state_part_in_r²SCAN_eV": 0.45}], "in_r²SCAN": {"bader_charge_without_and_with_the_hole_e": [2.44, 2.78], "range_of_the_like_atoms'_initial-state_shifts_from_this_one_eV": [0.0, 0.11], "correction_for_the_hole's_images_already_included_eV": 3.29}}, {"line": "N 1s", "atom": "N7", "which_is": "surface N bonded to 2 Al, and to S of the species", "atoms_like_it_with_itself": 1, "bond_lengths_ang": {"Al": [2.06, 2.17], "species S": [1.44]}, "height_over_the_clean_face's_outermost_heavy_atom_ang": 0.4, "doubt": "Its energy was slow to settle, probably as electrons drifted into a level that the hole pulls down. So every functional's value may include some or all of that transfer, and a measured line may be split, or lie higher. ", "binding_energy_eV": {"r²SCAN": 405.25, "HSE06": 405.39, "PBEsol": 405.21}, "shifts": [{"from": "the substrate's own line", "eV": {"r²SCAN": 4.14, "HSE06": 4.26, "PBEsol": 3.85}, "initial-state_part_in_r²SCAN_eV": 3.63, "final-state_part_in_r²SCAN_eV": 0.51}], "in_r²SCAN": {"bader_charge_without_and_with_the_hole_e": [-1.77, -1.44], "correction_for_the_hole's_images_already_included_eV": 3.41}}, {"line": "N 1s", "atom": "N8", "which_is": "surface N bonded to 4 Al", "atoms_like_it_with_itself": 1, "bond_lengths_ang": {"Al": [1.85, 1.87, 1.87, 1.92]}, "height_over_the_clean_face's_outermost_heavy_atom_ang": -0.1, "binding_energy_eV": {"r²SCAN": 400.9, "HSE06": 400.92, "PBEsol": 401.16}, "shifts": [{"from": "the substrate's own line", "eV": {"r²SCAN": -0.21, "HSE06": -0.2, "PBEsol": -0.2}, "initial-state_part_in_r²SCAN_eV": -0.5, "final-state_part_in_r²SCAN_eV": 0.29}], "in_r²SCAN": {"bader_charge_without_and_with_the_hole_e": [-2.39, -1.75], "correction_for_the_hole's_images_already_included_eV": 3.27}}], "agreement_of_the_functionals": {"shifts_whose_sign_they_agree_on": 7, "shifts_whose_sign_they_disagree_on": 0, "other_shifts_within_0.1_eV_of_zero_in_one_or_more": 1, "their_mean_span": "0.19 eV, or 7% of the shifts' mean size"}, "clean_face's_top_atoms'_binding_energies_in_r²SCAN_eV": ["N bonded to 3 Al, 0.0 Å deep: 400.17", "Al bonded to 3 N, 0.2 Å deep: 78.31", "Al bonded to 4 N, 0.8 Å deep: 77.14", "N bonded to 4 Al, 0.8 Å deep: 401.69"], "structure": {"about": "In Å, with z along the outward normal. The atoms with lines are numbered, and the rest of the species and the slab's nearest atoms follow.", "cell_ang": [[10.556, 0.0, 0.0], [-4.685, 8.773, 0.0], [0.0, 0.0, 22.0]], "atoms": ["S1 0.00 0.00 0.00", "F2 3.66 -1.07 -0.06", "F3 -1.95 1.85 -0.12", "F4 0.31 1.39 0.54", "Al5 3.27 -0.64 -1.63", "Al6 0.98 -3.03 -1.59", "N7 -0.34 -0.22 -1.38", "N8 -2.78 4.08 -1.86", "F 1.23 -0.62 0.62", "F -1.01 -0.44 1.02", "F 0.32 -2.73 -0.07", "Al -1.95 2.44 -1.70", "N 2.38 0.97 -1.74", "Al -4.40 3.57 -2.67", "Al -1.47 5.18 -2.62", "N -0.52 -3.48 -2.63", "N 2.22 -1.97 -2.52", "N 4.94 -0.51 -2.58", "Al 0.86 0.89 -2.63", "Al -2.10 -0.68 -2.57", "N -2.86 1.02 -2.60", "N -0.21 2.44 -2.56", "Al -7.05 2.18 -2.50", "N -1.30 4.64 -4.43", "N -4.05 3.15 -4.46", "Al -4.58 0.84 -1.91", "Al 1.93 -1.44 -4.32", "Al 1.17 6.61 -2.48", "N -5.40 2.39 -1.76", "Al 4.65 0.03 -4.38", "N 0.12 5.30 -1.78", "N -3.02 -1.96 -1.71", "Al -2.19 -3.51 -1.92", "Al -0.78 -2.88 -4.39", "N 1.01 0.24 -4.36"]}, "run_times": ["the ground state of a slab in VASP, in PBEsol and then r²SCAN and then HSE06, with its answer to a field (103 atoms): 684 s on 16 vCPUs (AMD EPYC).", "a core hole of a slab in VASP, in PBEsol and then r²SCAN and then HSE06, 8 runs (103 atoms): 341 to 525 s each on 16 vCPUs (AMD EPYC, Intel Xeon).", "a core hole of a slab in VASP, in r²SCAN and then HSE06 (103 atoms): 460 s on 16 vCPUs (AMD EPYC)."]}